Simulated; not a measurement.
{"formula": "Pr3Ga3Ge2O10S3", "space_group": "P-62c", "property": "relaxed structure and ground state", "method": {"name": "vdW-DF-cx", "program": "VASP 6.6.1", "in_general": "The crystal is relaxed with density functional theory in VASP, a plane-wave PAW code, using vdW-DF-cx, a nonlocal van der Waals functional, with spin. DFT starts from a learned potential's guess (PET-MAD or PET-OMat) where that lies near the starting structure, and from the starting structure too where the guess goes far. A few collinear magnetic orders are tried wherever a moment survives, and the relaxation keeps the starting symmetry unless such an order lowers it. All this is at 0 K, for perfectly ordered crystals, without zero-point energy, spin–orbit coupling or a Hubbard U. VASP gives the energies, forces and stresses, and our own optimiser moves the atoms and the cell, with the stress corrected for the finite cutoff.", "caveats": ["Holding 4f in the core can leave false steps in formation energy against La and Lu, which keep it in the valence. We haven't measured them in vdW-DF-cx. A frozen 4f shell overstates the lanthanides' contraction. In our r²SCAN tests against measured cells, insulators' volumes were typically 2% too large with Pr or Nd and 1 to 2% too small with Dy to Tm, against 0.5% too large with Y, La or Lu.", "Pr's filled 4f level can really lie above the anions' bands, and narrow the gap greatly. Pr₂O₃'s measured optical gap is 3.9 eV (quoted by Boust et al., arXiv:2110.00400), while in our test HSE06 gave 5.3 with that shell frozen.", "The starting structure is from Yan et al., Dalton Transactions, 2025, doi:10.1039/d5dt01100k, with one misprinted coordinate corrected.", "Our PAW files hold the 4f electrons of Pr in the core, as those of a trivalent ion, so its 4f moments and levels are left out unless a method treats that shell by name."]}, "notes": ["Pr is calculated as trivalent, with its 4f electrons held in the core, so their moment and levels are left out."], "values": {"volume_Å3_per_atom": 15.41, "density_g_per_cm3": 5.3, "formation_energy_eV_per_atom": -2.21, "band_gap_eV": 3.08, "magnetic_order_without_4f_moments": "none"}, "structure": {"cell": {"a": 10.065, "c": 7.377}, "sites": [["Pr", "6h", 0.0336, 0.3857, 0.25], ["Ga", "6g", 0.8081, 0, 0], ["Ge", "4f", "1/3", "2/3", 0.0044], ["O", "2c", "1/3", "2/3", 0.25], ["O", "6g", 0.179, 0, 0], ["O", "12i", 0.1591, 0.5015, 0.5384], ["S", "6h", 0.0193, 0.6881, 0.25]], "relaxed_in": "vdW-DF-cx", "starting_structure": "a measured one, from a paper's table", "before_relaxation": {"space_group": "P-62c", "cell": {"a": 10.092, "c": 7.425}, "sites": [["Pr", "6h", 0.0239, 0.3814, 0.25], ["Ga", "6g", 0.8094, 0, 0], ["Ge", "4f", "1/3", "2/3", 0.0114], ["O", "2c", "1/3", "2/3", 0.25], ["O", "6g", 0.1764, 0, 0], ["O", "12i", 0.16, 0.5033, 0.5342], ["S", "6h", 0.0163, 0.6903, 0.25]]}}, "notes_on_the_results": {"notes": ["Relaxed Pr₃Ga₃Ge₂O₁₀S₃: space group P-62c, 42 atoms in the primitive cell, 15.41 Å³ per atom, 5.30 g/cm³", "Neighbours: Pr has 7 O at 2.35 to 2.93 Å and 2 S at 3.11 and 3.12 Å [1 more S at 3.89 Å]. Ga has 2 O at 1.87 Å (113° apart) and 2 S at 2.27 Å [GaO₂S₂ tetrahedron, angles 105 to 113°]. Ge has 4 O (3 at 1.74 and 1 at 1.81 Å) [GeO₄, with angles of 100 and 117°]. O1 has 2 Ge at 1.81 Å (180° apart) and 3 Pr at 2.93 Å. O2 has 2 Ga at 1.87 Å (127° apart) and 2 Pr at 2.67 Å. O3 has 1 Ge at 1.74 Å and 2 Pr at 2.35 and 2.45 Å. S has 2 Ga at 2.27 Å (109° apart) and 2 Pr at 3.11 and 3.12 Å. The shortest Ga–Ga distance is 3.35 Å, Pr–Ge 3.44 Å, Pr–Ga 3.58 Å, Ge–Ge 3.62 Å and Pr–Pr 3.73 Å.", "Formation energy: −2.210 eV per atom, from double hcp Pr (space group P6_3/mmc), α-Ga (space group Cmce), Ge (space group Fd-3m), O₂ molecules and orthorhombic S₈ (space group Fddd).", "Holding 4f in the core can leave false steps in formation energy against La and Lu, which keep it in the valence. We haven't measured them in vdW-DF-cx. A frozen 4f shell overstates the lanthanides' contraction. In our r²SCAN tests against measured cells, insulators' volumes were typically 2% too large with Pr or Nd and 1 to 2% too small with Dy to Tm, against 0.5% too large with Y, La or Lu. Pr's filled 4f level can really lie above the anions' bands, and narrow the gap greatly. Pr₂O₃'s measured optical gap is 3.9 eV (quoted by Boust et al., arXiv:2110.00400), while in our test HSE06 gave 5.3 with that shell frozen.", "Magnetism: no moments survive from a start with parallel spins. Pr's 4f moment is left out, since its 4f electrons are held in the core.", "Band gap (vdW-DF-cx): 3.08 eV. Whether it is direct is left open, since the calculated cell is nearly 2 copies of a smaller one, whose bands it folds together."]}, "run_times": {"this_calculation": ["The learned potential PET-OMat, first guess at the structure, which DFT may not use (42 atoms): 14 s on 4 vCPUs (AMD EPYC).", "VASP, vdW-DF-cx single point, 2 runs (42 atoms): 7.1 min (12 k-points, spin-polarised, light settings) and 8.0 min (36 k-points) on 32 vCPUs (AMD EPYC).", "The learned potential PET-OMat, finite-difference Hessian to precondition DFT's relaxation (42 atoms): 11 s on 4 vCPUs (AMD EPYC).", "VASP, vdW-DF-cx relaxation (42 atoms, 12 k-points, 3 steps): 8.0 min on 32 vCPUs (AMD EPYC).", "VASP, vdW-DF-cx single point with band energies (42 atoms, 3×3×3 k-mesh, bands at 37 k-points): 14 min on 32 vCPUs (AMD EPYC).", "Together these used 20 vCPU-hours."]}}